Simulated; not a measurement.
{"formula": "Zr8Pd3Ag", "space_group": "P4/mmm", "property": "electric field gradients and quadrupole couplings", "method": {"name": "r²SCAN", "program": "our DFT code", "known_error": "In our tests on 74 crystals, 83 quadrupole couplings of various elements lay typically 10% from the measured ones, and within 25% four times in five, though small ones can be far off."}, "notes": ["The gradients are for atoms at rest. Vzz is the tensor's principal value of largest size. A coupling is the size of eQVzz/h, for the isotope's tabulated quadrupole moment Q (Stone, IAEA, INDC(NDS)-0833, 2021). A site's number counts its element's sites in the structure's order."], "caution": "Some of these results are doubtful; see the notes after them.", "values": {"sites": {"Zr1": {"Vzz_1e21_V_per_m2": 3.51, "asymmetry": 0.0, "isotope": "91Zr", "quadrupole_coupling_size_MHz": 15.0, "highest_NQR_line_MHz": 4.49}, "Zr2": {"Vzz_1e21_V_per_m2": 1.53, "asymmetry": 0.0, "isotope": "91Zr", "quadrupole_coupling_size_MHz": 6.49, "highest_NQR_line_MHz": 1.95}, "Zr3": {"Vzz_1e21_V_per_m2": 3.36, "asymmetry": 0.0, "isotope": "91Zr", "quadrupole_coupling_size_MHz": 14.3, "highest_NQR_line_MHz": 4.29}, "Zr4": {"Vzz_1e21_V_per_m2": 2.26, "asymmetry": 0.0, "isotope": "91Zr", "quadrupole_coupling_size_MHz": 9.6, "highest_NQR_line_MHz": 2.88}, "Pd1": {"Vzz_1e21_V_per_m2": -6.3, "asymmetry": 0.0, "Vzz_axis": "along c", "isotope": "105Pd", "quadrupole_coupling_size_MHz": 101, "highest_NQR_line_MHz": 30.2}, "Pd2": {"Vzz_1e21_V_per_m2": -6.74, "asymmetry": 0.0, "Vzz_axis": "along c", "isotope": "105Pd", "quadrupole_coupling_size_MHz": 108, "highest_NQR_line_MHz": 32.3}, "Ag": {"Vzz_1e21_V_per_m2": -6.56, "asymmetry": 0.0}}}, "structure": {"cell": {"a": 3.319, "c": 22.165}, "sites": [["Zr", "2g", 0, 0, 0.1683], ["Zr", "2g", 0, 0, 0.322], ["Zr", "2h", 0.5, 0.5, 0.0768], ["Zr", "2h", 0.5, 0.5, 0.4142], ["Pd", "1a", 0, 0, 0], ["Pd", "2h", 0.5, 0.5, 0.2455], ["Ag", "1b", 0, 0, 0.5]], "relaxed_in": "r²SCAN", "starting_structure": "a calculated one from the Materials Project"}, "ground_state": {"method": "r²SCAN", "program": "our DFT code", "energy_above_hull_meV_per_atom": 0, "magnetic_order": "none"}, "notes_on_the_results": {"notes": ["By Löwdin's projections, Pd1's d orbitals hold 9.25 electrons, and dxy + dx²−y² − (dxz + dyz)/2 − dz² is +0.03, with z along the axis of Vzz; Pd2's d orbitals hold 9.25 electrons, and dxy + dx²−y² − (dxz + dyz)/2 − dz² is +0.02, with z along the axis of Vzz. These counts move charge from anions to cations, so they compare only between sites with like neighbours, and to about 0.03 electron. A positive imbalance makes Vzz more positive, but uneven p orbitals, which aren't counted, often outweigh it.", "The gradient at Pd1 and Pd2 is what is left of large parts that cancel. In our repeats of gradients over 0.3 × 10²¹ V/m² that passed our other checks, our DFT code's and VASP's sizes differed by over a quarter at 3 of 36 sites of Pd and 12 of 55 of Pt.", "At Zr1, Zr2, Zr3, Zr4 and Ag, a coarser mesh of k-points may change the gradient by up to a quarter, or by 0.04 × 10²¹ V/m² where it is small."]}, "run_times": {"this_property": ["Our DFT code, r²SCAN single point with electric field gradients (12 atoms, 784 k-points): 17 s on 16 vCPUs (AMD EPYC).", "Our DFT code, r²SCAN single point with electric field gradients (12 atoms, 484 k-points): 30 s on 4 vCPUs (AMD EPYC).", "Our DFT code, r²SCAN single point (12 atoms, 484 k-points): 65 s on 4 vCPUs (AMD EPYC).", "Together these used 11 vCPU-minutes."]}}